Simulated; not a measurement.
{"formula": "CdP2", "space_group": "I4_122", "property": "point defect", "of": {"defect": "Ge on P's site"}, "method": {"name": "DD-RSH-CAM supercell at one k-point, with the atoms held where r²SCAN left them after a search in PBEsol, and corrected for its size", "program": "VASP 6.6.1, with our DFT code for the band gap and the permittivities, and pydefect 0.10.1 for the correction", "known_error": "Four deep acceptors' levels were 0.4 to 1.2 eV deeper than measured."}, "notes": ["Charges from +1 to −1 were calculated, in a supercell of 48 atoms whose images lie 11.0 Å apart. There, at one mean-value k-point, away from Γ, VASP relaxed ten defect structures with PBEsol, and then, with r²SCAN, the best at each charge that the defect held. A relaxation stops, often at its first step in the second functional, once it is predicted to gain under 4 meV more in the first or 8 meV in the second, and that gain is counted. One that runs out of steps may have up to 50 meV left. The size correction (after Kumagai and Oba) uses a static permittivity of 12.7 to 14.9 by axis.", "Only the nearest neighbours are listed, so longer bonds may be left out."], "caution": "Some of these results are doubtful; see the notes after them.", "values": {"host_band_gap_eV": 1.45, "stable_charges": [1, 0, -1], "transition_levels": [{"charges": "+1/0", "above_valence_band_eV": 0.17, "below_conduction_band_eV": 1.28}, {"charges": "0/-1", "above_valence_band_eV": 0.4, "below_conduction_band_eV": 1.05}]}, "structure": {"cell": {"a": 7.75, "c": 4.481}, "sites": [["Cd", "4a", 0, 0, 0], ["P", "8f", 0.4234, 0.25, 0.125]], "relaxed_in": "r²SCAN", "starting_structure": "a calculated one from the Alexandria database"}, "ground_state": {"method": "r²SCAN", "program": "our DFT code", "energy_above_hull_meV_per_atom": 20, "magnetic_order": "none"}, "notes_on_the_results": {"notes": ["VASP then ran DD-RSH-CAM on three of the defect's structures and on the perfect cell, with the atoms held. Those are the states that were stable in r²SCAN or might become so, and the hybrid hasn't tested any other charge. The valence-band top is the perfect cell's highest level, moved by r²SCAN's step from its k-point to the true top, and the gap of 1.4 eV is DD-RSH-CAM's by our DFT code. DD-RSH-CAM's share of exact exchange falls from 100% at short range to 10% at long range, which is the inverse of the crystal's electronic permittivity, and is half way between at 0.4 Å.", "As the Fermi level rises through the gap, the defect's charge goes from +1 to 0, then −1. (+1/0) lies 0.17 eV above the valence-band top and 1.28 eV below the conduction-band bottom. (0/−1) lies 0.40 eV above the valence-band top and 1.05 eV below the conduction-band bottom.", "Counting from the valence-band top, the study from r²SCAN's energies, in HSE06's gap of 1.4 eV, has (+1/−1) at 0.23 eV. That puts (+1/−1) 1.14 eV below HSE06's conduction-band bottom.", "At a charge of −1, it has 2 P at 2.37 Å and 2 Cd at 2.59 Å, where P had 2 P at 2.21 Å and 2 Cd at 2.63 Å. At a charge of 0, with one unpaired electron and 36% of the atoms' spin on one Ge, it has 2 P at 2.36 Å and 2 Cd at 2.68 Å, where P had 2 P at 2.21 Å and 2 Cd at 2.63 Å. At a charge of +1, it has 2 P at 2.31 Å and 1 Cd at 2.61 Å, where P had 2 P at 2.21 Å and 2 Cd at 2.63 Å (of which 1 Cd is now 3.47 Å away), and lies 0.4 Å off the site.", "The charge 0 is stable by only 0.12 eV, which is within this method's error, so it may not be stable at all.", "The remaining notes are on the crystal's structure and ground state.", "The crystal lies 20 meV per atom above another structure of this formula, one from the Materials Project in space group P4_12_12.", "At its size, the gap in r²SCAN is typically 20 to 40% too narrow, by our tests, and can be under half the real one."]}, "run_times": {"this_property": ["Our DFT code, r²SCAN DFPT permittivity and Born charges with their ground state (6 atoms, 108 k-points, 9×9×9 k-mesh for the density and further k-points of its own for the field's response): 62 s on 4 vCPUs (AMD EPYC).", "Our DFT code, RPA@r²SCAN dielectric matrix at one q-point with its ground state (6 atoms, 3 k-points, 1,208 empty bands, 150 eV screening cutoff): 15 s on 16 vCPUs (AMD EPYC).", "Our DFT code, DD-RSH-CAM single point (6 atoms, 6×6×6 k-mesh): 45 s on 16 vCPUs (AMD EPYC).", "Our DFT code, DD-RSH-CAM's screened stand-in single point with band energies (6 atoms, 6×6×6 k-mesh, bands at 1 k-point): 61 s on 16 vCPUs (AMD EPYC).", "Our DFT code, r²SCAN single point (6 atoms, 81 k-points): 5 s on 4 vCPUs (AMD EPYC).", "Our DFT code, HSE06 single point with band energies (6 atoms, 6×6×6 k-mesh, bands at 1 k-point): 45 s on 16 vCPUs (AMD EPYC).", "Our DFT code, r²SCAN single point with band energies (6 atoms, 192 k-points, bands at 4 k-points): 8 s on 4 vCPUs (AMD EPYC).", "Our DFT code, r²SCAN DFPT Γ-point phonons, permittivity and Born charges with their ground state (6 atoms, 108 k-points, 9×9×9 k-mesh for the density and further k-points of its own for the field's response): 92 s on 4 vCPUs (AMD EPYC).", "pydefect, finite-size charge corrections, 11 runs: 2 to 3 s each on 4 vCPUs (AMD EPYC), summing to 30 s.", "Its runs, timed or not, include those on the perfect crystal, and the semilocal search for the defect's structures."]}}